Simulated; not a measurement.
{"fragment": "Sc(acac)3", "formula": "ScC15H21O6", "abbreviations": {"acac": "acetylacetonate, C5H7O2"}, "face": "Al₃Sc(111)", "about": "Part of a network of reactions for the thermal atomic layer deposition of Al3Sc on itself. The slab was cut from the crystal at rev-vdW-DF2's lattice (a = 4.094 Å), and is 7.3 Å thick, with its lowest 50% of atoms held and Al and Sc outermost. In rev-vdW-DF2 it had the lowest surface energy of 9 endings of 5 low-index faces that aren't polar, each in its smallest cell, at chemical potentials midway between those of the film's equilibria with its two neighbouring solids. In rev-vdW-DF2's tests of this slab with Cl, CO and an adatom, a finer k-mesh than the energies' moved an energy of adsorption by up to 0.03 eV (2.3%), a wider cell (where the site was the same) by 0.04 eV (2.8%), and more held layers by 0.11 eV (7.6%), where the percentages are of those energies' mean size.", "method": "Plane-wave PAW DFT. rev-vdW-DF2 made the structures and vibrations, from starts that learned potentials proposed, and r²SCAN+rVV10, optB88-vdW and RPBE are single points on those structures. optB88-vdW is close kin to rev-vdW-DF2, so their agreement shows little, and RPBE has no dispersion, so it binds large fragments too weakly. A star marks what is adsorbed. Each fragment is alone in its cell on a clean face, where a film that grows is crowded and rough. Energies are electronic, with no zero-point energy unless they say so. The slab is Al84Sc28, with its lowest 56 atoms held, in a cell of 2.03 nm² by 27.5 Å, with a dipole correction. Its k-mesh is 2×2 shifted for structures and 2×2 shifted for energies, which are extrapolated from a Gaussian smearing of 0.2 eV. Each energy had a search for lower electronic states. rev-vdW-DF2's also tested for a magnet, and the other methods have spin only where it found one. Free molecules and solids were relaxed in rev-vdW-DF2 too, in cells and meshes of their own, and each method has one cutoff for them and the slab. Atoms count as bonded within 1.22 times the sum of their covalent radii plus 0.1 Å, and hollows of different stacking aren't told apart. Wavenumbers are with the slab held still, so by the reduced mass the stretch of a bond to one of its atoms is too low, by up to about half where that atom is much the lighter.", "search": "The learned potential PET-MAD relaxed 112 starts, which were made by bringing the free molecule down onto the face, and as that could put its centre on the slab, 72 more that were docked. It then tried 96 changes to the lowest. Another learned potential relaxed 144 more starts. DFT relaxed 4 of the proposed structures.", "known_errors": ["Against 9 binding energies of H, O and small molecules on Ru, Rh and Ir, derived from measurements, the mean absolute error was 0.33 eV (29% of the mean size) in rev-vdW-DF2, 0.49 (43%) in r²SCAN+rVV10, 0.33 (29%) in optB88-vdW and 0.29 (25%) in RPBE. In rev-vdW-DF2, all of them were too strong. RPBE's error is mostly that of NH₃ and two alkanes, which it binds too weakly or not at all. In rev-vdW-DF2, 7 differences between them of over 0.2 eV (0.61 on average) were 25% off, and 100% had the right sign. So rev-vdW-DF2 missed our pass mark (0.2 eV and 25%, with differences under 50% off and 85% right in sign). Trends between faces are barely tested. No measured case had a halogen, a precursor or a large ligand, or was on Mo or a compound.", "In all 26 whole reactions that were checked against tabulated enthalpies (of metal halides, carbonyls and RuO₄), all four methods put the way from the gaseous precursor to the film too far uphill, by a mean 1.6 to 1.9 eV a molecule (47% to 57% of the mean size). Their spread doesn't show this error, and how it's shared among the steps is unknown.", "A random 75 early fragments were searched again, about three times as hard and from another seed. In rev-vdW-DF2 that found a state over 0.1 eV lower (3% of a mean formation energy) in 6 of them, by at most 0.8 eV. The larger ones among them had had about 50 to 65 starts on PET-MAD, where later ones have 112."], "adsorption_energy_eV": {"reaction": "Sc(acac)3(g) → Sc(acac)3*", "rev-vdW-DF2": -2.92, "r²SCAN+rVV10": -3.1, "optB88-vdW": -3.14, "RPBE": 0.71, "range": "3.85 eV, 156% of their mean size (0.22 eV without RPBE)", "signs": "differ, but only by RPBE's"}, "formation_energy_eV": {"reaction": "Sc(solid) + 15 CH4(g) + 6 H2O(g) → Sc(acac)3* + 25.5 H2(g)", "rev-vdW-DF2": 7.16, "r²SCAN+rVV10": 8.75, "optB88-vdW": 6.28, "RPBE": 13.76, "range": "7.48 eV, 83% of their mean size (2.47 eV without RPBE)", "signs": "agree"}, "desorption": {"about": "Whole, by detailed balance with an ideal gas, assuming that every collision sticks with no barrier, on 15 sites a nm². It may react sooner. The adsorbate's atoms vibrate harmonically on a rigid slab, with imaginary modes and those under 50 cm⁻¹ raised to that, which understates the entropy of what is loosely bound.", "°C": [200, 300, 400], "rev-vdW-DF2_zero_point_change_on_adsorbing_eV": -0.06, "free_energy_of_adsorption_at_10_Pa_eV": {"rev-vdW-DF2": [-1.17, -0.79, -0.42], "r²SCAN+rVV10": [-1.36, -0.98, -0.6], "optB88-vdW": [-1.4, -1.02, -0.64]}, "log10_rate_constant_per_s": {"rev-vdW-DF2": [-8.9, -3.4, 0.4], "r²SCAN+rVV10": [-10.8, -5.0, -1.0], "optB88-vdW": [-11.2, -5.3, -1.2], "range": [2.3, 1.9, 1.6]}, "unbound_at_this_structure_or_too_weakly_bound_for_a_rate_in": ["RPBE"]}, "in_rev-vdW-DF2": {"bonded": "Sc to 3 Al; C to 1 Sc (×2); O to 1 Al (×2); C to 1 Al and 1 Sc; C to 1 Al; O to 1 Al and 1 Sc; O to 1 Sc", "bonds_to_the_slab_Å": {"Sc1–Al(s)": [3.1, 3.16, 3.42], "C20–Sc(s)": [2.72], "O21–Al(s)": [1.9], "C22–Sc(s)": [2.43], "C24–Al(s)": [2.53], "C24–Sc(s)": [2.59], "O29–Al(s)": [1.87], "C34–Al(s)": [2.18], "O35–Al(s)": [1.93], "O35–Sc(s)": [2.28], "O43–Sc(s)": [2.17]}, "own_bonds_Å": {"C2–C6": 1.5, "Sc1–O7": 2.09, "C6–O7": 1.28, "C6–C8": 1.41, "C8–C10": 1.4, "C10–C11": 1.5, "Sc1–O15": 2.08, "C10–O15": 1.28, "C16–C20": 1.5, "Sc1–O21": 2.18, "C20–O21": 1.39, "C20–C22": 1.39, "C22–C24": 1.46, "C24–C25": 1.53, "Sc1–O29": 2.11, "C24–O29": 1.44, "C30–C34": 1.53, "Sc1–O35": 2.26, "C34–O35": 1.48, "C34–C36": 1.48, "C36–C38": 1.37, "C38–C39": 1.5, "Sc1–O43": 2.15, "C38–O43": 1.38}, "bader_charge_e": -3.21, "bader_charges_e": {"Sc1": 2.01, "C2": 0.01, "C6": 0.77, "O7": -1.18, "C8": -0.06, "C10": 0.76, "C11": 0.01, "O15": -1.18, "C16": 0.03, "C20": 0.38, "O21": -1.33, "C22": -0.17, "C24": 0.07, "C25": 0.02, "O29": -1.32, "C30": 0.01, "C34": -0.13, "O35": -1.33, "C36": -0.09, "C38": 0.42, "C39": 0.03, "O43": -1.24}, "work_function_eV": {"clean": 4.43, "with_it": 3.23}, "d_band_centre_of_the_bonded_atoms_when_clean_eV": 1.96, "largest_move_of_a_slab_atom_Å": 0.35, "wavenumbers_cm-1": "28 38 45 70 73 81 88 94 97 102 109 135 137 148 158 162 163 176 184 201 206 212 224 227 236 238 242 248 259 267 280 303 308 329 336 357 379 396 404 410 428 438 452 469 485 490 529 544 558 571 646 650 652 673 737 774 790 808 813 844 861 924 928 935 938 989 991 1002 1002 1006 1009 1010 1013 1016 1017 1038 1045 1141 1152 1155 1173 1183 1270 1275 1285 1341 1344 1347 1351 1353 1356 1381 1398 1403 1404 1408 1418 1419 1421 1421 1425 1431 1432 1439 1510 1519 1556 1560 2855 2901 2905 2908 2950 2953 2957 2958 2964 2966 3002 3003 3004 3004 3021 3028 3050 3051 3056 3059 3117", "poses_and_their_eV_above_it_on_the_structures_mesh": [["Sc to 3 Al; C to 1 Sc (×2); O to 1 Al (×2); C to 1 Al and 1 Sc; C to 1 Al; O to 1 Al and 1 Sc; O to 1 Sc", 0.0], ["Sc to 3 Al; C to 1 Al; O to 1 Al and 1 Sc; O to 1 Sc; C to 1 Sc (×2); O to 1 Al (×2); C to 1 Al and 1 Sc", 0.01], ["C to 1 Sc (×3); O to 1 Al (×2); C to 1 Al and 1 Sc (×2); O to 1 Al and 1 Sc", 0.07], ["Sc to 3 Al; C to 1 Al and 1 Sc (×2); O to 1 Al (×2); C to 1 Sc (×3); O to 1 Al and 1 Sc; O to 1 Sc", 0.14]], "structure_Å": "Sc1 0.00 0.00 2.51; C2 2.43 0.48 6.20; H3 2.80 1.48 5.94; H4 2.27 0.42 7.28; H5 3.21 -0.24 5.90; C6 1.18 0.19 5.41; O7 1.29 0.27 4.14; C8 -0.02 -0.14 6.06; H9 -0.03 -0.19 7.15; C10 -1.21 -0.40 5.37; C11 -2.47 -0.73 6.11; H12 -3.24 0.03 5.90; H13 -2.32 -0.80 7.20; H14 -2.87 -1.69 5.74; O15 -1.31 -0.36 4.09; C16 -1.34 -3.84 3.03; H17 -1.53 -3.34 4.00; H18 -0.94 -4.85 3.23; H19 -2.31 -3.93 2.52; C20 -0.37 -3.01 2.24; O21 -0.90 -1.83 1.75; C22 1.00 -3.20 2.33; H23 1.32 -4.13 2.81; C24 2.07 -2.33 1.88; C25 3.26 -2.32 2.85; H26 3.65 -3.34 2.99; H27 2.93 -1.92 3.82; H28 4.08 -1.68 2.48; O29 1.63 -0.99 1.61; C30 -3.46 1.76 2.77; H31 -3.99 2.68 3.06; H32 -4.22 1.10 2.31; H33 -3.08 1.26 3.67; C34 -2.33 2.11 1.81; O35 -1.72 0.85 1.32; C36 -1.30 2.95 2.46; H37 -1.73 3.78 3.05; C38 0.06 2.86 2.49; C39 0.91 3.76 3.34; H40 1.68 4.26 2.72; H41 0.32 4.52 3.85; H42 1.45 3.15 4.09; O43 0.77 1.89 1.82; Al(s) 1.43 -0.67 -0.22; Al(s) -1.33 -1.75 -0.10; Al(s) -0.71 1.03 -0.32; Sc(s) 0.96 -3.62 -0.06; Al(s) 3.65 -2.68 -0.07; Al(s) -2.97 3.21 0.04; Sc(s) -3.45 0.30 -0.06; Sc(s) 1.91 2.19 0.00"}, "run_times": ["a search for a fragment's poses with the learned potential PET-MAD (155 atoms): 2,924 s on 16 vCPUs (AMD EPYC).", "relaxations with a learned potential, and not DFT (155 atoms): 37 s on one shared H100.", "rev-vdW-DF2 relaxation of a slab, 5 runs (112 to 155 atoms): 53 to 1,704 s each on 16 vCPUs (AMD EPYC, Intel Xeon).", "rev-vdW-DF2 single point on a slab, with a search for lower electronic states, 4 runs (112 to 155 atoms): 47 to 405 s each on 16 vCPUs (AMD EPYC).", "r²SCAN+rVV10 single point on a slab, with a search for lower electronic states, 2 runs (112 to 155 atoms): 153 to 366 s each on 16 vCPUs (AMD EPYC, Intel Xeon).", "optB88-vdW single point on a slab, with a search for lower electronic states, 2 runs (112 to 155 atoms): 37 to 68 s each on 16 vCPUs (AMD EPYC, Intel Xeon).", "RPBE single point on a slab, with a search for lower electronic states, 2 runs (112 to 155 atoms): 34 to 37 s each on 16 vCPUs (AMD EPYC).", "rev-vdW-DF2 force constants of an adsorbate by finite differences in the DFT code, 8 runs (155 atoms): 702 to 2,766 s each on 16 vCPUs (AMD EPYC, Intel Xeon)."]}